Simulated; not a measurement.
{"title": "The residual resistivity of CoSi2 (fluorite) with Cu on sites of Co, 5.8 for each 100 of all its sites, which is 17% of its Co sites", "composition, at.%": {"Co": 27.5, "Si": 66.7, "Cu": 5.8}, "the perfect crystal": "CoSi2 (fluorite), Fm-3m (225)", "series": ["The residual resistivity of CoSi2 (fluorite) with Cu on sites of Co", "The residual resistivity of CoSi2 (fluorite) with defects, about 6 for each 100 of all the crystal's sites", "The residual resistivity of silicides with Cu on sites of the other element, about 6 for each 100 of all the crystal's sites"], "method": "The Kubo–Greenwood formula, summed by our own script on the levels and velocities of plane-wave PAW DFT in VASP 6.6.1, in r²SCAN, PBEsol and LDA, all on structures that PBEsol relaxed at 400 eV on 2×2×2 k-points. Each method has one self-consistent run on each cell, on 8 other inequivalent k-points, at 400 eV, with a Gaussian smearing of 0.1 eV and the PBE PAW datasets Si, Co and Cu. These cells have no spin, since PBEsol, begun with parallel moments, had kept none over 0.15 μB by the end of its relaxation, though its iterations can lose weak ones. A periodic cell conducts perfectly by itself, so each one's conductivity, as a mean over directions, was summed with an added scattering rate η of 0.1 to 0.5 eV (a Lorentzian's half width), and fitted to 1/(ρ + aη) + cη. The result is the cells' mean ρ, and the extrapolation is our own. The atoms are at rest, so it leaves out phonons, as well as grain boundaries, surfaces, spin–orbit coupling and localisation beyond the cell.", "structures found by": "Three supercells of different shapes each had 69 Co and 138 Si sites. In each, 12 random Co atoms were replaced by Cu. Each cell was shaken and relaxed on the learned potential PET-MAD, and PBEsol then relaxed its atoms and its cell. The disorder is frozen in, and wasn't annealed. We didn't calculate whether the crystal would hold so much, or would hold it in this form, so a real film may instead have other defects, clusters or a second phase.", "our tests": "We compared about 680 of our results with about 3 defects for each 100 sites, in PBEsol, with the dilute limit by another method and program, which they needn't match exactly. In hosts with ample carriers, about 530 defects with no spin gave a median of 0.99 times that limit, with four fifths between 0.78 and 1.22 times, and all between 0.3 and 2.5. Another 70 weak scatterers, whose limit is under 5 µΩ·cm, gave 0.8 to 2.3 times, and 34 that were run with spin 0.2 to 1.9. In semimetals and other hosts with few carriers, 46 gave 0.1 to 3.3 times. That leaves out the cases that we call unresolved and ten whose guests lay in another place, and no larger amount was compared. The functionals share these errors, so their spread is no bound on them.", "lab check": "This method narrowly passed its lab check on crystals. r²SCAN (or PBEsol, for three with moments) was off by a factor of 1.32 on average, where our limit for passing is 1.35, against the measured residual resistivities of 21 crystals with 2 to 26% of vacancies or solutes. It gave 0.6 to 1.3 times the measured value, but 3.5 times for one nitride whose perfect crystal is unstable. It put in the right order all ten pairs that differ only in amount, and whose measured values differ by over 20%. None had interstitials or exchanged atoms, and none was of NiAl, TiN, Ru, Mo, Rh or Ir.", "doubts": ["Some of these results are doubtful; see the notes after them."], "results": {"r²SCAN": {"the residual resistivity, in µΩ·cm": 8.5, "the same from each cell alone, µΩ·cm": [7.2, 9.8, 8.5], "the same from η of 0.2 to 0.6 eV, µΩ·cm": 10.7, "the same for the perfect crystal, which should give zero, µΩ·cm": 0.3, "states at the Fermi level, per eV and atom": 0.23, "the perfect crystal's states there": 0.31}, "PBEsol": {"the residual resistivity, in µΩ·cm": 8.8, "the same from each cell alone, µΩ·cm": [7.7, 10.1, 8.6], "the same from η of 0.2 to 0.6 eV, µΩ·cm": 11.3, "the same for the perfect crystal, which should give zero, µΩ·cm": 0.4, "states at the Fermi level, per eV and atom": 0.24, "the perfect crystal's states there": 0.34}, "LDA": {"the residual resistivity, in µΩ·cm": 8.9, "the same from each cell alone, µΩ·cm": [7.8, 10.1, 8.6], "the same from η of 0.2 to 0.6 eV, µΩ·cm": 11.5, "the same for the perfect crystal, which should give zero, µΩ·cm": 0.4, "states at the Fermi level, per eV and atom": 0.24, "the perfect crystal's states there": 0.34}}, "the methods' range, as % of their mean": 5, "the resistivity over the number of defects for each 100 of all the sites, µΩ·cm": {"r²SCAN": 1.5, "PBEsol": 1.5, "LDA": 1.5}, "each element's rough share of the states at the Fermi level within the atoms' spheres, in r²SCAN, %": {"Co": 69, "Si": 25, "Cu": 6}, "the relaxed cells, in PBEsol": {"density, g/cm³": 5.05, "the perfect crystal's density, g/cm³": 5.09, "swelling over the perfect crystal with as many sites, % by volume (unsure by 0.5 points or more)": 1.5, "the largest principal strain of any cell against the perfect crystal, at equal volumes, % (unsure by up to 2 points)": 0.3, "rms move of the atoms from their sites, Å": 0.05, "shortest and typical distance from an atom of the first element to the nearest of the second, Å": {"Cu–Cu": [3.75, 3.78], "Cu–Co": [3.74, 3.75], "Cu–Si": [2.32, 2.35], "Co–Co": [3.74, 3.76], "Co–Si": [2.22, 2.26], "Si–Si": [2.58, 2.62]}}, "the first cell": {"vectors, Å": [[5.368, -8.034, 8.013], [-10.683, -8.001, -2.673], [8.019, -8.023, -10.651]], "atoms, Å": [["Si", 1.32, -14.66, -9.37], ["Si", 4.02, -12.04, -6.65], ["Si", 3.99, -12.06, -9.28], ["Si", 6.72, -9.42, -6.62], ["Si", 6.77, -9.38, -9.33], ["Si", -1.28, -14.73, -9.32], ["Si", 1.36, -17.46, -6.67], ["Si", 4.05, -14.7, -3.97], ["Si", 4.09, -14.67, -6.59], ["Si", 6.7, -12.06, -4.0], ["Si", 6.7, -12.07, -6.64], ["Si", -1.36, -17.42, -6.7], ["Si", -1.33, -17.38, -9.33], ["Si", 1.38, -14.62, -6.66], ["Si", 4.06, -17.36, -3.97], ["Si", 6.69, -14.73, -1.32], ["Si", 6.71, -14.72, -3.98], ["Si", 9.37, -12.05, -1.34], ["Si", 9.37, -12.06, -3.99], ["Si", 1.41, -17.4, -3.93], ["Si", 6.69, -17.39, -1.31], ["Si", 3.91, -6.69, -6.67], ["Si", 9.32, -14.67, -1.37], ["Si", 1.38, -19.97, -1.33], ["Si", 1.33, -20.01, -4.05], ["Si", 4.03, -17.37, -1.32], ["Si", -1.26, -11.98, -9.3], ["Si", 1.32, -9.35, -6.67], ["Si", -1.3, -14.69, -6.71], ["Si", 1.38, -12.01, -4.01], ["Si", 1.38, -12.0, -6.66], ["Si", 3.97, -9.42, -4.03], ["Si", 3.97, -9.41, -6.62], ["Si", -3.99, -14.71, -6.65], ["Si", -3.96, -14.71, -9.33], ["Si", -1.27, -11.97, -6.7], ["Si", 1.42, -14.66, -3.93], ["Si", 4.0, -12.1, -1.36], ["Si", 4.04, -12.06, -3.99], ["Si", 6.76, -9.39, -1.31], ["Si", 6.71, -9.43, -4.01], ["Si", -1.29, -14.71, -3.91], ["Si", 1.37, -17.35, -1.3], ["Si", 4.02, -14.71, 1.34], ["Si", 4.03, -14.72, -1.31], ["Si", 6.73, -12.09, 1.4], ["Si", 6.75, -12.1, -1.35], ["Si", -1.3, -17.36, -1.3], ["Si", -1.32, -17.43, -3.95], ["Si", 1.35, -14.7, -1.31], ["Si", 6.67, -14.73, 1.36], ["Si", -6.75, -11.95, -6.62], ["Si", 9.32, -11.99, 1.32], ["Si", -4.01, -9.31, -6.68], ["Si", -4.0, -11.93, -6.67], ["Si", -1.29, -9.29, -4.06], ["Si", -1.33, -9.33, -6.68], ["Si", 1.3, -6.68, -3.99], ["Si", -1.24, -12.0, -3.99], ["Si", 1.39, -9.31, -1.36], ["Si", 1.35, -9.35, -3.99], ["Si", 3.95, -6.63, -1.26], ["Si", 3.91, -6.69, -3.97], ["Si", -4.08, -11.99, -3.97], ["Si", -1.32, -14.72, -1.29], ["Si", 1.38, -12.08, 1.39], ["Si", 1.4, -12.08, -1.36], ["Si", 4.0, -9.32, 1.4], ["Si", 3.96, -9.38, -1.29], ["Si", -3.99, -14.7, -1.29], ["Si", -4.01, -14.69, -3.9], ["Si", -1.32, -12.11, -1.31], ["Si", 1.36, -14.71, 1.35], ["Si", 4.03, -12.02, 4.01], ["Si", 4.0, -12.08, 1.39], ["Si", 6.7, -9.36, 4.04], ["Si", 6.75, -9.33, 1.41], ["Si", -1.32, -14.71, 1.35], ["Si", 1.32, -4.0, -3.97], ["Si", -6.7, -9.34, -4.01], ["Si", -1.31, -17.36, 1.36], ["Si", -4.01, -6.64, -4.02], ["Si", -4.05, -9.29, -4.05], ["Si", -1.3, -6.62, -1.37], ["Si", -1.34, -6.66, -4.0], ["Si", 1.34, -4.0, -1.33], ["Si", -4.05, -12.08, -1.27], ["Si", -1.3, -9.36, 1.42], ["Si", -1.29, -9.33, -1.35], ["Si", 1.36, -6.66, 1.34], ["Si", 1.34, -6.67, -1.32], ["Si", -6.69, -12.01, -1.33], ["Si", -6.7, -12.0, -3.98], ["Si", -4.1, -9.34, -1.35], ["Si", -1.36, -12.09, 1.41], ["Si", 1.36, -9.36, 4.0], ["Si", 1.4, -9.32, 1.39], ["Si", 4.02, -6.69, 4.0], ["Si", 4.03, -6.68, 1.37], ["Si", -4.01, -12.05, 1.35], ["Si", -1.31, -14.7, 4.01], ["Si", -4.05, -4.02, -1.37], ["Si", 1.36, -12.03, 4.02], ["Si", 4.07, -9.32, 6.62], ["Si", 4.04, -9.37, 4.01], ["Si", -3.99, -14.7, 3.99], ["Si", -3.98, -14.71, 1.35], ["Si", -1.32, -12.03, 4.02], ["Si", -9.33, -9.34, -4.0], ["Si", -6.68, -6.67, -1.36], ["Si", -6.7, -9.35, -1.35], ["Si", 4.02, -14.64, -9.32], ["Si", -4.04, -6.64, -1.39], ["Si", -1.29, -4.05, 1.37], ["Si", -1.28, -4.03, -1.36], ["Si", -9.33, -9.35, -1.35], ["Si", -4.01, -9.44, 1.36], ["Si", 6.72, -14.71, -6.64], ["Si", -1.26, -6.65, 1.38], ["Si", 9.36, -12.04, -6.66], ["Si", 1.36, -4.02, 1.35], ["Si", 1.3, -17.42, -9.38], ["Si", -3.98, -12.04, 3.99], ["Si", 6.69, -17.38, -3.98], ["Si", -1.29, -9.36, 4.04], ["Si", 9.37, -14.7, -4.01], ["Si", 1.37, -6.69, 4.01], ["Si", 1.35, -20.07, -6.68], ["Si", -6.66, -12.04, 1.33], ["Si", 4.09, -17.42, -6.6], ["Si", 6.72, -20.06, -3.98], ["Si", 3.93, -9.35, -9.34], ["Si", 9.34, -17.35, -4.03], ["Si", 12.05, -14.71, -1.41], ["Si", 12.05, -14.72, -4.01], ["Si", 4.08, -20.0, -4.04], ["Si", -1.27, -14.74, -12.05], ["Si", 1.35, -12.01, -9.33], ["Co", 0.01, -16.02, -10.65], ["Co", 2.7, -13.37, -10.65], ["Co", 0.01, -18.7, -7.99], ["Co", 5.36, -13.38, -8.0], ["Co", 8.01, -10.69, -7.98], ["Co", 2.69, -18.7, -5.33], ["Co", 5.37, -16.04, -5.32], ["Co", 8.04, -13.38, -5.32], ["Co", 5.37, -18.73, -2.65], ["Co", 8.05, -16.06, -2.65], ["Co", 10.71, -13.39, -2.64], ["Co", -2.69, -15.99, -7.97], ["Co", 0.02, -13.37, -7.98], ["Co", 2.7, -10.68, -8.0], ["Co", 2.69, -13.38, -5.32], ["Co", 5.35, -10.7, -5.32], ["Co", 0.04, -18.73, -2.65], ["Co", 2.69, -16.04, -2.65], ["Co", 5.38, -13.37, -2.64], ["Co", 8.03, -10.7, -2.65], ["Co", 5.37, -16.04, 0.01], ["Co", 8.05, -13.38, 0.03], ["Co", -2.66, -10.7, -8.0], ["Co", 0.01, -10.68, -5.32], ["Co", 2.69, -8.02, -5.32], ["Co", -2.65, -16.04, -2.68], ["Co", 0.01, -13.35, -2.67], ["Co", 2.7, -10.7, -2.64], ["Co", 0.02, -16.03, 0.02], ["Co", 2.69, -13.36, 0.02], ["Co", 5.36, -13.37, 2.68], ["Co", 8.03, -10.7, 2.69], ["Co", -5.32, -10.7, -5.34], ["Co", -2.67, -8.01, -5.33], ["Co", -5.33, -13.36, -2.66], ["Co", -0.01, -8.03, -2.64], ["Co", 2.68, -5.35, -2.67], ["Co", -2.65, -13.35, 0.01], ["Co", 2.69, -8.03, 0.02], ["Co", -2.65, -16.03, 2.68], ["Co", 0.02, -13.36, 2.68], ["Co", 2.69, -10.7, 2.67], ["Co", 5.37, -8.03, 2.68], ["Co", 5.36, -10.7, 5.35], ["Co", -8.01, -10.68, -2.67], ["Co", -5.33, -8.01, -2.68], ["Co", -2.67, -5.33, -2.65], ["Co", -5.33, -10.67, 0.0], ["Co", 0.0, -5.34, 0.0], ["Co", -5.32, -13.36, 2.66], ["Co", -2.65, -10.68, 2.66], ["Co", 0.02, -8.03, 2.66], ["Co", 2.68, -5.35, 2.68], ["Co", -2.66, -13.36, 5.34], ["Co", 0.03, -10.7, 5.35], ["Co", 2.69, -8.04, 5.34], ["Co", 8.01, -8.02, -10.64], ["Cu", 5.35, -10.68, -10.66], ["Cu", 2.69, -16.04, -7.98], ["Cu", -2.65, -13.34, -10.68], ["Cu", 5.35, -8.02, -8.0], ["Cu", 0.03, -16.04, -5.33], ["Cu", -5.35, -13.36, -8.0], ["Cu", -2.66, -13.34, -5.31], ["Cu", 5.34, -8.03, -2.64], ["Cu", 5.37, -10.71, 0.03], ["Cu", -2.66, -10.68, -2.65], ["Cu", 0.02, -10.7, 0.01], ["Cu", -2.66, -8.03, 0.01]]}, "notes_on_the_results": {"doubts": ["In r²SCAN, PBEsol and LDA a higher range of η moves the value by over 20%."]}, "run_times": ["relaxations with the learned potential PET-MAD, and not DFT, 4 runs (207 atoms): 37 to 52 s each on 4 vCPUs (AMD EPYC, Intel Xeon).", "PBEsol test for moments, in VASP, 4 runs (207 atoms): 1,013 to 2,894 s each on 32 vCPUs (AMD EPYC, Intel Xeon).", "PBEsol relaxation, in VASP, 4 runs (207 atoms): 724 to 3,619 s each on 32 vCPUs (AMD EPYC).", "r²SCAN single point with optical matrix elements, in VASP, 6 runs (207 atoms): 1,661 to 3,620 s each on 32 vCPUs (AMD EPYC, Intel Xeon).", "PBEsol single point with optical matrix elements, in VASP, 6 runs (207 atoms): 1,045 to 2,662 s each on 32 vCPUs (AMD EPYC, Intel Xeon).", "LDA single point with optical matrix elements, in VASP, 6 runs (207 atoms): 1,240 to 2,129 s each on 32 vCPUs (AMD EPYC, Intel Xeon)."]}